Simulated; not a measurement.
{"formula": "In3AlF6", "space_group": "Fmmm", "property": "refractive index and optical absorption", "method": {"name": "r²SCAN by independent particles, moved to HSE06's gap, without excitons, local fields, phonons or spin–orbit coupling", "program": "dft", "known_error": "In our tests on 54 crystals with direct gaps over 1.2 eV, it missed the refractive index measured below the gap by 3% on average, while Abbe numbers were about a quarter too high, and absorption near the edge was often only half the measured."}, "notes": ["The onsets share the error of HSE06's gap. In our tests on 31 oxides and halides of Zn, Cd, Ga, In, Ge, Sn or Sb, HSE06's gap was nearly always narrower than the measured one, by 0.55 eV on average.", "Coordinates of k are in the reciprocal axes of the conventional cell.", "The remaining notes are on the crystal's structure and ground state.", "The gap of a halide in r²SCAN is typically 25 to 35% too narrow, by our tests."], "caution": "Some of these results are doubtful; see the notes after them.", "values": {"refractive_index_at_long_wavelengths": 2.19, "electronic_permittivity": 4.87, "refractive_index_at_589_nm": 2.68, "refractive_index_at_589_nm_by_polarisation": {"along a": 3.74, "along b": 2.08, "along c": 2.23}, "birefringence_at_long_wavelengths": 0.633, "birefringence_at_589_nm": 1.659, "abbe_number": null, "onset_of_direct_absorption_at_1_per_μm_eV": 1.85, "onset_above_band_gap_eV": 0.09, "onset_of_direct_absorption_at_10_per_μm_eV": 2.28, "direct_absorption_at_589_nm_per_μm": 7.5, "efficiency_of_an_ideal_solar_cell_0.5_μm_thick_by_direct_absorption_percent": 24.3}, "structure": {"cell": {"a": 7.367, "b": 8.866, "c": 10.456}, "sites": [["In", "4a", 0, 0, 0], ["In", "8f", 0.25, 0.25, 0.25], ["Al", "4b", 0, 0, 0.5], ["F", "8h", 0, 0.2957, 0], ["F", "16n", 0.1747, 0, 0.3771]], "relaxed_in": "r²SCAN", "starting_structure": "a calculated one from the Alexandria database"}, "ground_state": {"method": "r²SCAN", "program": "dft", "energy_above_hull_meV_per_atom": 110, "magnetic_order": "none"}, "notes_on_the_results": {"notes": ["Every transition is moved up by 0.45 eV, which makes the least direct gap 1.85 eV, as in HSE06. The band gap in HSE06 is 1.76 eV, and without phonons nothing is absorbed between the two.", "The transition across r²SCAN's least direct gap, at the zone-boundary point k = (0, 0, 1), is allowed: its Kane energy 2|p|²/m is 2.53 eV, as a mean over polarisations (7.6 along a, 0.00 along b and 0.00 along c).", "Some polarisation reaches 1 per μm at 1.85 eV, and at 2.67 eV all of them do, a spread of 0.82 eV. By axis, it is first reached at 1.85 eV along a, 2.66 eV along b and 2.67 eV along c.", "Up to 9 eV, the mean ε₂, smoothed by 0.1 eV, has peaks of 6.4 at 2.6 eV, 4.0 at 4.1 eV and 4.0 at 5.5 eV.", "Light of 589 nm lies above the direct gap, so the index there is the real part of a complex one, which we haven't tested and which can change fast with the wavelength. The mean index rises by 0.0698 from 656 to 486 nm, for an Abbe number of 24.1, which doesn't count, since the crystal absorbs at or near those wavelengths.", "The mean indices, the absorption, its onsets and the efficiency are from n and k averaged over the three principal polarisations, whose permittivities are the eigenvalues of the complex tensor. The electronic permittivity is the mean of those eigenvalues in the static limit, and so needn't be the mean index squared. At 589 nm the three polarisations have indices of 2.08, 2.23 and 3.74, and coefficients 4πk/λ of 0.02, 0.03 and 23 per μm. Where the polarisations differ much, a real film or powder can be far from their mean, depending on its grains' size and orientation.", "Sunlight (AM1.5G) offers 20.8 mA/cm² above the band gap of 1.76 eV, of which a film 500 nm thick on a mirror, with no reflection at its front, absorbs 18.2 by direct transitions. With only the radiative loss of a perfect absorber with that gap, a film's efficiency would be 24.3%."]}, "run_times": {"this_property": ["HSE06 single point with band energies (10 atoms, 105 k-points, bands at 6 k-points): 18 s on 16 vCPUs (AMD EPYC).", "r²SCAN single point with independent-particle optics (10 atoms, 96 k-points, 48-point k-mesh for the optics, 77 bands, k·p interpolation between the k-points): 29 s on 4 vCPUs (AMD EPYC).", "r²SCAN single point with independent-particle optics (10 atoms, 96 k-points, 1 k-point for the optics, 15 empty bands): 9 s on 4 vCPUs (AMD EPYC).", "Together these used 7.3 vCPU-minutes."]}}